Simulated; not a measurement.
{"formula": "Rb(H2SeO3)(HSeO3)", "space_group": "P2_12_12_1", "property": "relaxed structure and ground state", "method": {"name": "r²SCAN+rVV10", "program": "dft", "in_general": "The crystal is relaxed with density functional theory in a plane-wave PAW code, using r²SCAN+rVV10, with spin. That is r²SCAN, a meta-GGA functional, with the nonlocal rVV10 term for dispersion forces. DFT starts from a learned potential's guess (PET-MAD or PET-OMat) where that lies near the starting structure, and from the starting structure too where the guess goes far. A few collinear magnetic orders are tried wherever a moment survives, and the relaxation keeps the starting symmetry unless such an order lowers it. All this is at 0 K, for perfectly ordered crystals, without zero-point energy, spin–orbit coupling or a Hubbard U."}, "values": {"volume_Å3_per_atom": 13.21, "density_g_per_cm3": 3.59, "formation_energy_eV_per_atom": -1.136, "cohesive_energy_eV_per_atom": 3.66, "band_gap_eV": 4.55, "least_direct_gap_eV": 4.6, "magnetic_order": "none"}, "structure": {"cell": {"a": 5.874, "b": 6.111, "c": 17.658}, "sites": [["Rb", "4a", 0.0147, 0.0253, 0.3318], ["H", "4a", 0.0317, 0.2562, 0.7166], ["H", "4a", 0.1435, 0.0439, 0.1382], ["H", "4a", 0.2321, 0.7048, 0.5167], ["Se", "4a", 0.0188, 0.9119, 0.9941], ["Se", "4a", 0.0351, 0.4478, 0.8571], ["O", "4a", 0.035, 0.4472, 0.4127], ["O", "4a", 0.0483, 0.7283, 0.8333], ["O", "4a", 0.1764, 0.3254, 0.7882], ["O", "4a", 0.2087, 0.563, 0.5463], ["O", "4a", 0.2427, 0.9003, 0.6783], ["O", "4a", 0.2443, 0.0708, 0.9767]], "relaxed_in": "r²SCAN+rVV10", "starting_structure": "a measured one from the Crystallography Open Database", "before_relaxation": {"space_group": "P2_12_12_1", "cell": {"a": 5.899, "b": 6.243, "c": 17.909}, "sites": [["Rb", "4a", 0.0121, 0.0163, 0.3322], ["H", "4a", 0.0215, 0.252, 0.7205], ["H", "4a", 0.1486, 0.0346, 0.1354], ["H", "4a", 0.232, 0.7093, 0.5114], ["Se", "4a", 0.0191, 0.9187, 0.9914], ["Se", "4a", 0.0337, 0.4536, 0.855], ["O", "4a", 0.027, 0.4393, 0.4147], ["O", "4a", 0.0588, 0.7203, 0.8285], ["O", "4a", 0.1729, 0.3248, 0.7889], ["O", "4a", 0.2067, 0.5674, 0.5417], ["O", "4a", 0.2417, 0.9059, 0.6752], ["O", "4a", 0.2425, 0.0708, 0.9733]]}}, "measured": ["Measured at an unlisted temperature: a = 5.899 Å, b = 6.243 Å and c = 17.909 Å (Kristallografiya 22, 69, 1977; COD 1530500). The relaxed volume is 3.9% smaller. In the measured cell, the relaxed fractional coordinates put every atom within 0.12 Å of its measured place."], "notes_on_the_results": {"notes": ["Relaxed Rb(H₂SeO₃)(HSeO₃): space group P2_12_12_1, 48 atoms in the primitive cell, 13.21 Å³ per atom, 3.59 g/cm³", "Neighbours: Rb has 8 O at 2.86 to 3.10 Å [1 more O at 3.63 Å]. H1, H2 and H3 have 1 O at 1.01 to 1.03 Å, and face 1 O at 1.50 to 1.58 Å (O–H···O 172 to 175°). Se1 and Se2 have 3 O at 1.65 to 1.77 Å [SeO₃ trigonal pyramid]. O1 and O6 have 1 H at 1.50 to 1.55 Å on another atom, 1 Se at 1.67 to 1.69 Å and 1 Rb at 2.95 to 2.98 Å. O2 and O4 have 1 H at 1.01 to 1.02 Å, 1 Se at 1.77 Å and 1 Rb at 2.86 to 2.98 Å. O3 has 1 H at 1.58 Å on another atom, 1 Se at 1.65 Å and 2 Rb at 2.91 and 3.04 Å. O5 has 1 H at 1.03 Å, 1 Se at 1.77 Å and 2 Rb at 3.06 and 3.10 Å.", "Formation energy: −1.136 eV per atom, from bcc Rb (space group Im-3m), H₂ molecules, trigonal Se (space group P3_121) and O₂ molecules.", "Magnetism: no moments survive from a start with parallel spins.", "Band gap (r²SCAN+rVV10): 4.55 eV, indirect, from the zone-boundary point k = (0, 0.5, 0) to Γ. The least direct gap is 4.60 eV, at the zone-boundary point k = (0, 0.5, 0). Here k is in the reciprocal axes of the conventional cell."]}, "run_times": {"this_calculation": ["The learned potential PET-MAD, first guess at the structure, which DFT may not use (48 atoms): 28 s on 4 vCPUs (AMD EPYC).", "r²SCAN+rVV10 single point, 2 runs (48 atoms): 30 s (72 k-points) and 41 s (18 k-points, spin-polarised) on 16 vCPUs (AMD EPYC).", "r²SCAN+rVV10 relaxation (48 atoms, 18 k-points, 10 steps): 39 s on 16 vCPUs (AMD EPYC).", "r²SCAN+rVV10 single point with band energies, 3 runs (48 atoms, 18 k-points): from 23 s (bands at 7 k-points) to 45 s (bands at 49 k-points) on 16 vCPUs, summing to 1.7 min.", "Together these used 58 vCPU-minutes."]}}